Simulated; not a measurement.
{"formula": "LiSiS2", "space_group": "P2/m", "property": "spin–orbit splittings at the band edges", "method": {"name": "r²SCAN with spin–orbit coupling", "program": "dft", "known_error": "In our tests on 11 semiconductors with no atom heavier than tellurium, r²SCAN's split-off energies were typically 5% under the measured ones (in Carrier and Wei, arXiv:cond-mat/0403409), while its gaps are usually too narrow, and its spin splittings have had only one test against measurement (Sakano et al., arXiv:1205.3005)."}, "notes": ["The bands, and so the gap, were made self-consistent with spin–orbit coupling, with no atom moved.", "The crystal has an inversion, which with time reversal keeps every level twofold, so no band's spins are split.", "Coordinates of k are in the reciprocal axes of the conventional cell.", "The remaining notes are on the crystal's structure and ground state.", "The gap in r²SCAN is typically 20 to 30% too narrow, by our tests."], "structure": {"cell": {"a": 6.269, "b": 3.453, "c": 6.95, "beta": 94.5}, "sites": [["Li", "1a", 0, 0, 0], ["Li", "1c", 0, 0, 0.5], ["Si", "2n", 0.4646, 0.5, 0.3339], ["S", "2m", 0.3558, 0, 0.7652], ["S", "2n", 0.14, 0.5, 0.2539]], "relaxed_in": "r²SCAN", "starting_structure": "a calculated one from the Alexandria database"}, "values": {"r²SCAN_gap_without_the_coupling_eV": 2.33, "r²SCAN_gap_with_the_coupling_eV": 2.33, "valence_top_at": "near k = (0.08, 0, 0.08)", "conduction_bottom_at": "near k = (0.06, 0, 0.24)", "valence_spin_splitting_meV": 0, "valence_spin_splitting_coefficient_α_eV_Å": 0, "conduction_spin_splitting_meV": 0, "conduction_spin_splitting_coefficient_α_eV_Å": 0}, "ground_state": {"method": "r²SCAN", "program": "dft", "energy_above_hull_meV_per_atom": 32, "magnetic_order": "none"}, "notes_on_the_results": {"notes": ["Without the coupling, neither edge is a threefold level that lies clear of the other bands, so no split-off energy is given."]}, "run_times": {"this_property": ["r²SCAN+SOC single point with band energies (8 atoms, 60 k-points, with a search for the band edges over many further k-points): 8 s on 16 vCPUs (Intel Xeon)."]}}